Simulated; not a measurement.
{"step": "SiH3N(CH3)2* → SiH2N(CH3)2* + H*", "covered_by": "(Cp)*, 6 in the cell, or 4.0 a nm²", "abbreviations": {"Cp": "cyclopentadienyl, C5H5"}, "face": "CoSi₂(111)", "about": "Part of a network of reactions for the thermal atomic layer deposition of CoSi2 on itself. The slab was cut from the crystal at rev-vdW-DF2's lattice (a = 5.349 Å), and is 10.7 Å thick, with its lowest 50% of atoms held and Si outermost. In rev-vdW-DF2 it had the lowest surface energy of 18 endings of 9 low-index faces that aren't polar, each in its smallest cell, at chemical potentials midway between those of the film's equilibria with its two neighbouring solids. In rev-vdW-DF2's tests of this slab with Cl, CO and an adatom, a finer k-mesh than the energies' moved an energy of adsorption by up to 0.02 eV (1.6%), a wider cell (where the site was the same) by 0.01 eV (1.2%), and more held layers by 0.09 eV (7.5%), where the percentages are of those energies' mean size.", "method": "Plane-wave PAW DFT in our DFT code. rev-vdW-DF2 made the structures and vibrations, from starts that learned potentials proposed, and r²SCAN+rVV10, optB88-vdW and RPBE are single points on those structures. optB88-vdW is close kin to rev-vdW-DF2, so their agreement shows little. RPBE has no dispersion, so it binds large fragments too weakly, to the slab and to each other. A star marks what is adsorbed. Energies are electronic, with no zero-point energy unless they say so. PET-MAD ran with D3 dispersion. The slab is Co48Si96, with its lowest 72 atoms held, in a cell of 1.49 nm² by 30 Å, with a dipole correction. Its k-mesh is 2×2 shifted for structures and 3×3 shifted for energies, which are extrapolated from a Gaussian smearing of 0.2 eV. Each energy had a search for lower electronic states. rev-vdW-DF2's also tested for a magnet, and the other methods have spin only where it found one. In a bond or a structure the slab's atoms are marked (s) and the layer's (l), and z is from the slab's highest atom under the layer alone. Atoms count as bonded within 1.22 times the sum of their covalent radii plus 0.1 Å, and hollows of different stacking aren't told apart. Wavenumbers are with the slab held still, so by the reduced mass the stretch of a bond to one of its atoms is too low, by up to about half where that atom is much the lighter. The layer is held still too, so the stretch of a heavy atom's bond to one of its light atoms can be several times too low. The layer's copies are spectators, and whatever the equation names is added to them. Every structure has that same count, which stay whole on the slab but are arranged anew, and its energy is taken against the layer alone, as its own search arranged it, which needn't be the lowest way. What is added can squeeze the spectators into the rest of a small cell, which can cost more than on a wide face at this coverage. Only a metal atom that is added, bare or in a complex, may bond to spectators, and not if one of its ligands is their like. Any other bond to one counts as another species, and so as another step. Whether such a layer would form, or last at a process's temperature, isn't tested here. Each reactant and product is at its lowest found, in a cell of its own with the whole layer. But SiH3N(CH3)2* was sought by landing the free molecule, so a lower form may lie behind a barrier. A path may pass through such a form, and the values still count from the given one.", "the_layer_alone_in_rev-vdW-DF2": {"copies_by_their_bonds": {"C to 1 Si": 3, "C to 1 Co; C to 1 Si (×2)": 1, "C to 1 Co; C to 1 Co and 1 Si; C to 1 Si": 1, "C to 1 Co and 1 Si (×4); C to 1 Si": 1}}, "search": "The learned potential PET-MAD began 18 scans and 40 guesses with the bonds half made, tried tops in 112 further arrangements of the spectators, and refined the lowest. DFT tried 2 of its lowest paths, and a lower one may exist. Moves between sites, of the spectators too, are taken to be faster than the step.", "known_errors": ["Against 15 barriers of small molecules on Ru, Rh, Ir and NiAl, derived from measurements (three are those of functionals that match molecular beams, one of them RPBE), the mean absolute error was 0.41 eV (46% of the mean size) in rev-vdW-DF2, 0.50 (55%) in r²SCAN+rVV10, 0.35 (39%) in optB88-vdW and 0.16 (18%) in RPBE. On average rev-vdW-DF2 put the 7 from the gas 0.56 eV (77%) too low, the 5 splittings on the surface 0.29 eV (31%) too low and the 3 recombinations 0.28 eV (22%) too high. In rev-vdW-DF2, 29 differences between them of over 0.2 eV (0.87 on average) were 58% off, and 86% had the right sign. So rev-vdW-DF2 missed our pass mark (0.2 eV and 25%, with differences under 50% off and 85% right in sign). RPBE met it. Trends between faces are barely tested. No measured case had a halogen, a precursor or a large ligand, or was on Mo or a silicide.", "That check is of clean faces. Among spectators only two values were checked, water's binding among O on Ru and CO's barrier to burning among O on Rh (with 0.44 of a layer, against the measured 0.5), and the mean absolute error was 0.18 eV (20% of the mean size) in rev-vdW-DF2, 0.33 (37%) in r²SCAN+rVV10, 0.18 (21%) in optB88-vdW and 0.27 (30%) in RPBE. These are too few for a pass.", "A lower arrangement may exist. A fragment that is no step's reactant has seldom had such a start.", "Of 161 random states and tops on covered faces, a search twice as long from another seed found one lower by over 0.1 eV for 29 (18%), by 1.12 eV at most, and only a higher one for 25. It found one for 1 of the 2 that had none.", "In 14 random cases with no spin in the narrower cells, VASP's r²SCAN+rVV10 gave the saddles' heights over their two ends within 0.008 eV of this program's on average (1.0% of their mean size), and 0.04 eV at worst."], "outcome": "The top is a saddle that was converged on DFT's forces, with a negative curvature along its mode. DFT relaxations from its two sides gave the structures before and after it. Those could stop at 0.05 eV/Å, so either may be a shelf and no true minimum.", "top_above_the_reactants_eV": {"covered": {"rev-vdW-DF2": 1.18, "r²SCAN+rVV10": 1.11, "optB88-vdW": 1.31, "RPBE": 1.97, "range": "0.86 eV, 62% of their mean size (0.20 eV without RPBE)"}, "clean": {"rev-vdW-DF2": 0.42, "r²SCAN+rVV10": 0.33, "optB88-vdW": 0.49, "RPBE": 0.5}}, "top_above_the_free_molecule_eV": {"covered": {"r²SCAN+rVV10": 0.56, "optB88-vdW": 0.61, "RPBE": 2.25, "signs": "agree"}, "clean": {"rev-vdW-DF2": -0.58, "r²SCAN+rVV10": -0.82, "optB88-vdW": -0.54, "RPBE": 0.57}}, "rise_of_the_top_from_the_clean_face_eV": {"r²SCAN+rVV10": 1.38, "optB88-vdW": 1.15, "RPBE": 1.69, "signs": "agree"}, "entrance": {"about": "A rough estimate of what it costs to get through the layer. PET-MAD pressed the molecule through the layer onto the slab and lifted it off in several ways, and DFT relaxed only the highest point of the lowest one or two, with the height of its centre held and springs that keep its bonds from stretching far, which can raise it. A point whose layer then moved by over 0.8 Å is passed over, so the easiest way in may be lower. It lay 1.6 Å from the slab. That is no saddle, it includes any rearranging of the layer, and the factor has no entropy. The layer moved by up to 0.4 Å in that relaxation, so a point further in may lie higher.", "above_the_free_molecule_eV": {"rev-vdW-DF2": 0.45, "r²SCAN+rVV10": 0.28, "optB88-vdW": 0.45, "RPBE": 2.03, "range": "1.75 eV, 218% of their mean size (0.17 eV without RPBE)", "signs": "agree"}, "°C": [200, 300, 400], "log10_Boltzmann_factor": {"rev-vdW-DF2": [-4.8, -4.0, -3.4], "r²SCAN+rVV10": [-3.0, -2.5, -2.1], "optB88-vdW": [-4.8, -3.9, -3.4], "RPBE": [-21.7, -17.9, -15.2], "range": [18.7, 15.4, 13.1], "range_without_RPBE": [1.8, 1.5, 1.3]}}, "rates": {"about": "By transition-state theory, at kT/h over the highest in free energy of the top and the two sides, with no tunnelling, diffusion or count of equivalent paths. Where two fragments meet, a constant is per site, and is to be multiplied by both coverages. The adsorbate's atoms vibrate harmonically on a rigid slab, with imaginary modes and those under 50 cm⁻¹ raised to that, which understates the entropy of what is loosely bound. They leave out the layer's own vibrations and the entropy of its arrangements. The products apart have no energy here, so no rise to them is counted.", "°C": [200, 300, 400], "forward": {"rev-vdW-DF2_zero_point_change_to_the_top_eV": -0.07, "rev-vdW-DF2_prefactor_over_the_top_at_300_°C_per_s": "3.4e+10", "log10_rate_constant_per_s": {"rev-vdW-DF2": [-1.2, 0.8, 2.2], "r²SCAN+rVV10": [-0.6, 1.3, 2.7], "optB88-vdW": [-2.6, -0.4, 1.2], "RPBE": [-9.8, -6.2, -3.8], "range": [9.2, 7.5, 6.5], "range_without_RPBE": [2.0, 1.7, 1.5]}}, "from_the_gas": {"about": "Of an ideal gas that is trapped at every collision, and then either leaves or takes this step, on 15 sites a nm². It assumes a free way to where the path begins, which may be a ready hole in the layer, so the real chance may be orders of magnitude lower, as by the entrance's factor.", "collisions_per_site_and_s_at_10_Pa": [9300.0, 8500.0, 7800.0], "log10_chance_per_collision_if_the_way_in_is_free": {"rev-vdW-DF2": [-12.9, -11.6, -10.7], "r²SCAN+rVV10": [-11.9, -10.8, -10.0], "optB88-vdW": [-12.4, -11.2, -10.4], "RPBE": [-29.9, -25.7, -22.7], "range": [18.0, 14.9, 12.7], "range_without_RPBE": [1.0, 0.8, 0.7]}}}, "in_rev-vdW-DF2": {"apart": {"SiH3N(CH3)2*": "it lies clear of the slab", "H*": "H to 1 Co and 1 Si"}, "along_the_path": {"before": {"eV_against_the_top_on_the_structures_mesh": -0.31, "parting_Si10–H11_Å": 1.9, "bonded": "Si to 1 Co and 2 Si; H to 1 Co; H to 1 Si"}, "top": {"eV_against_the_top_on_the_structures_mesh": 0.0, "parting_Si10–H11_Å": 2.61, "bonded": "Si to 1 Co and 2 Si; H to 1 Co and 1 Si; H to 1 Si"}, "after": {"eV_against_the_top_on_the_structures_mesh": 0.0, "parting_Si10–H11_Å": 2.66, "bonded": "Si to 1 Co and 2 Si; H to 2 Co and 1 Si; H to 1 Si"}}, "at_the_top": {"bonds_to_the_slab_Å": {"Si10–Co(s)": [2.27], "Si10–Si(s)": [2.56, 2.75], "H11–Co(s)": [1.6], "H11–Si(s)": [1.86], "H13–Si(s)": [1.69]}, "own_bonds_Å": {"C1–N5": 1.46, "N5–C6": 1.45, "N5–Si10": 1.74, "Si10–H12": 1.5, "Si10–H13": 1.71}, "bader_charge_e": -0.39, "bader_charges_e": {"C1": 0.33, "N5": -1.44, "C6": 0.35, "Si10": 1.88}, "work_function_eV": {"the_layer_alone": 4.06, "with_it": 3.92}, "wavenumbers_cm-1": "72 97 120 150 163 192 217 249 261 318 356 423 494 649 720 746 859 962 1046 1059 1082 1123 1149 1260 1344 1393 1400 1419 1424 1435 1446 1467 2118 2871 2881 2905 2914 3053 3099", "to_the_nearest_spectators_Å": ["H9–H(l) 1.79", "H13–H(l) 1.96", "H13–H(l) 2.15"]}}, "notes": ["SiH3N(CH3)2* is bound differently on the clean face (N to 1 Si), so the two faces' values are of unlike states.", "Some of the clean face's values are from a cell of another width.", "On the clean face, the saddle's mode hardly changes the reacting Si–H distance, so it's mainly another motion, such as a turn, a slide or an approach to the slab.", "The two faces' tops are bound in unlike ways, so their difference includes a change of path.", "In RPBE the reactant lies above the free molecule at this structure, so barriers and rates from that state mean little there."], "doubts": ["Some of these results are doubtful; see the notes after them."], "notes_on_the_results": {"doubts": ["In rev-vdW-DF2 1 of 4 starts of SiH3N(CH3)2* didn't stay as they were. The lowest of those became SiH2N(CH3)2* + H*, 0.85 eV above the given state, which may be short-lived.", "On a rigid slab the saddle has no imaginary mode, so its lowest one is left out of the rates."]}, "run_times": ["a search for a fragment's layers with the learned potential PET-MAD (244 atoms): 6,794 s on 16 vCPUs (AMD EPYC).", "anneals by molecular dynamics, and relaxations with a learned potential, and not DFT (204 atoms): 115 s on one shared H100.", "relaxations with a learned potential, and not DFT (204 atoms): 3 s on one shared H100.", "rev-vdW-DF2 relaxation of a slab in our DFT code, 5 runs (204 atoms): 220 to 665 s each on 16 vCPUs (AMD EPYC).", "rev-vdW-DF2 single point on a slab in our DFT code, with a search for lower electronic states, 2 runs (204 to 217 atoms): 369 to 746 s each on 32 vCPUs (AMD EPYC, Intel Xeon).", "a search for a fragment's poses with the learned potential PET-MAD (157 atoms): 1,300 s on 16 vCPUs (Intel Xeon).", "a search for a step's saddles with the learned potential PET-MAD, 2 runs (157 to 217 atoms): 2,338 to 9,461 s each on 16 vCPUs (AMD EPYC, Intel Xeon).", "a search for a fragment's poses among spectators with the learned potential PET-MAD (217 atoms): 3,270 s on 16 vCPUs (AMD EPYC).", "rev-vdW-DF2 search for a saddle and its ends in our DFT code, with the learned potential PET-MAD choosing the steps (217 atoms): 2,371 s on 16 vCPUs (Intel Xeon).", "r²SCAN+rVV10 single point on a slab in our DFT code, with a search for lower electronic states, 2 runs (204 to 217 atoms): 194 to 197 s each on 32 vCPUs (AMD EPYC).", "optB88-vdW single point on a slab in our DFT code, with a search for lower electronic states, 2 runs (204 to 217 atoms): 57 to 70 s each on 32 vCPUs (AMD EPYC).", "RPBE single point on a slab in our DFT code, with a search for lower electronic states, 2 runs (204 to 217 atoms): 59 to 63 s each on 32 vCPUs (AMD EPYC, Intel Xeon).", "rev-vdW-DF2 single point on a slab in our DFT code, with a search for lower electronic states (204 atoms): 80 s on 16 vCPUs (AMD EPYC).", "rev-vdW-DF2 force constants of an adsorbate by finite differences in our DFT code, 3 runs (217 atoms): 841 to 1,587 s each on 16 vCPUs (AMD EPYC, Intel Xeon)."]}